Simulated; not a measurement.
{"formula": "Ni3V2O8", "space_group": "Cmce", "property": "relaxed structure and ground state", "method": {"name": "LAK", "program": "VASP 6.6.1", "in_general": "The crystal is relaxed with density functional theory in VASP, a plane-wave PAW code, using LAK, a meta-GGA functional, with spin. DFT starts from a learned potential's guess (PET-MAD or PET-OMat) where that lies near the starting structure, and from the starting structure too where the guess goes far. A few collinear magnetic orders are tried wherever a moment survives, and the relaxation keeps the starting symmetry unless such an order lowers it. All this is at 0 K, for perfectly ordered crystals, without zero-point energy, spin–orbit coupling, a Hubbard U or long-range dispersion forces. VASP gives the energies, forces and stresses, and our own optimiser moves the atoms and the cell, with the stress corrected for the finite cutoff."}, "values": {"volume_Å3_per_atom": 10.93, "density_g_per_cm3": 4.75, "formation_energy_eV_per_atom": -2.132, "band_gap_eV": 2.39, "least_direct_gap_eV": 2.46, "magnetic_order": "ferrimagnetic", "net_spin_moment_μB_per_formula_unit": 2.0, "largest_atomic_spin_moment_μB": 1.67}, "structure": {"cell": {"a": 5.976, "b": 11.477, "c": 8.284}, "sites": [["Ni", "4a", 0, 0, 0], ["Ni", "8e", 0.25, 0.1316, 0.25], ["V", "8f", 0, 0.1237, 0.6188], ["O", "8f", 0, -0.0001, 0.2456], ["O", "8f", 0, 0.2488, 0.2289], ["O", "16g", 0.2328, 0.1183, 0.4991]], "relaxed_in": "LAK", "starting_structure": "a measured one from the Crystallography Open Database", "before_relaxation": {"space_group": "Cmce", "cell": {"a": 5.933, "b": 11.385, "c": 8.239}, "sites": [["Ni", "4a", 0, 0, 0], ["Ni", "8e", 0.25, 0.131, 0.25], ["V", "8f", 0, 0.124, 0.62], ["O", "8f", 0, 0.001, 0.241], ["O", "8f", 0, 0.249, 0.233], ["O", "16g", 0.237, 0.121, 0.495]]}}, "measured": ["Measured at an unlisted temperature: a = 5.933 Å, b = 11.385 Å and c = 8.239 Å (Isasi, Journal of Alloys and Compounds 322, 89, 2001; COD 1526438). The relaxed volume is 2.1% larger. In the measured cell, the relaxed fractional coordinates put every atom within 0.06 Å of its measured place."], "notes_on_the_results": {"notes": ["Relaxed Ni₃V₂O₈: space group Cmce, 26 atoms in the primitive cell, 10.93 Å³ per atom, 4.75 g/cm³", "Neighbours: Ni1 has 6 O (2 at 2.03 and 4 at 2.10 Å) [NiO₆ octahedron, angles 81 to 99°]. Ni2 has 6 O (2 at 2.02, 2 at 2.07 and 2 at 2.13 Å) [NiO₆ octahedron, angles 86 to 96°]. V has 4 O (2 at 1.71, 1 at 1.72 and 1 at 1.81 Å) [VO₄ tetrahedron]. O1 has 1 V at 1.81 Å and 3 Ni (1 at 2.03 and 2 at 2.13 Å). O2 has 1 V at 1.72 Å and 2 Ni at 2.02 Å. O3 has 1 V at 1.71 Å and 2 Ni at 2.07 and 2.10 Å. The shortest Ni–Ni distance is 2.97 Å, Ni–V 3.36 Å and V–V 3.46 Å.", "Formation energy: −2.132 eV per atom, from ferromagnetic fcc Ni (space group Fm-3m), bcc V (space group Im-3m, antiferromagnetic in LAK, unlike the real metal) and O₂ molecules.", "Magnetism: undecided, since the lowest states are too close to rank with confidence. One has opposed spins and no net moment, and the results here are for another, which is ferrimagnetic, with a net moment of 2.00 μB per formula unit (μ₀M = 0.164 T). Spins are opposed in half of the Ni1–Ni2 pairs at 2.97 Å and in all of the Ni2–Ni2 pairs at 2.99 Å. The moments within atomic spheres, whose radii are about 0.4 of each atom's shortest bond and so grow with it, are Ni1 1.67; Ni2 ±1.66; V 0.04; O1 0.04; O3 0.05 and 0.00 μB.", "This is the lowest state found from 18 collinear starts. On the structure relaxed from parallel spins, rougher runs with fewer k-points give the states these energies in meV per Ni, by the share of pairs that are opposed: half of Ni1–Ni2 at 2.97 Å, all of Ni2–Ni2 at 2.99 Å, none at 4.95 Å and all of Ni1–Ni1 at 5.11 Å, −0.4; this order (half of Ni1–Ni2 at 2.97 Å, all of Ni2–Ni2 at 2.99 Å, none at 4.95 Å and none of Ni1–Ni1 at 5.11 Å), −0.3; parallel, 0; all of Ni1–Ni2 at 2.97 Å, none of Ni2–Ni2 at 2.99 Å, all at 4.95 Å and none of Ni1–Ni1 at 5.11 Å, +1.6. With the full k-points, and relaxed only where that promised a gain, this state lies 0.4 meV per Ni below parallel spins. Relaxing this order promised next to no gain, so its structure is the one to which the parallel start relaxed. The order that is lowest in the list ends 0.2 meV per Ni above this one. In the rougher runs, an opposed order at +1.1 meV per Ni has a gap in LAK that is 0.37 eV wider than parallel spins'. The list leaves out further states, from +0.2 up.", "Band gap (LAK): 2.39 eV, from the top of the valence bands at the zone-boundary point k = (0, 1, 0) in the majority spin to the bottom of the conduction bands at a point near k = (0.05, 0, 0.41) in the other. The least direct gap within one spin is 2.46 eV, at a point near k = (0, 0, 0.42). Here k is in the reciprocal axes of the conventional cell."]}, "run_times": {"this_calculation": ["The learned potential PET-OMat, first guess at the structure, which DFT may not use (26 atoms): 10 s on 4 vCPUs (AMD EPYC).", "VASP, LAK single point, 7 runs (26 atoms, light settings): from 20 min (3×3×3 k-mesh, spin-polarised) to 85 min (3×3×3 k-mesh) on 4 vCPUs, summing to 3.7 h.", "VASP, LAK single point, 16 runs (spin-polarised): from 5.6 min (26 atoms, 3×3×3 k-mesh, light settings) to 40 min (52 atoms, 12 k-points, light settings) on 16 vCPUs, summing to 4.6 h.", "The learned potential PET-OMat, finite-difference Hessian to precondition DFT's relaxation, 2 runs (26 atoms): 16 s each on 4 vCPUs (AMD EPYC).", "VASP, LAK relaxation (26 atoms, 3×3×3 k-mesh, spin-polarised, 5 steps): 24 min on 16 vCPUs (Intel Xeon).", "VASP, LAK relaxation (26 atoms, 3×3×3 k-mesh, spin-polarised, 9 steps): 41 min on 32 vCPUs (AMD EPYC).", "VASP, LAK single point with band energies (26 atoms, 72 k-points, bands at 110 k-points, spin-polarised): 89 min on 16 vCPUs (AMD EPYC).", "Together these used 141 vCPU-hours."]}}